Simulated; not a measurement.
{"formula": "FeNi7Pd2", "space_group": "P2/m", "property": "orbital make-up of the electronic states", "method": {"name": "r²SCAN, with Löwdin's projections of the states", "program": "our DFT code", "known_error": "In our tests on 61 crystals, our DFT code and VASP agreed within 0.05 eV on a centre and 1 point on a share nine times in ten, but another choice of orbitals often changes a share by 10 to 60% of itself, and typically moves a centre by 0.1 eV, or by 0.3 for an early metal's d and 0.7 for a metal's p."}, "notes": ["Our DFT code projects the states on free atoms' orbitals, made orthogonal by Löwdin's method, and our own script averages over energy, so counts and shares are approximate.", "A shell's centre is the mean energy of the middle 80% of its filled states, over all its element's atoms, and its marks are the means around their 10% and 90% points. Its count includes its share of the bonds, so a formally empty shell has one too.", "Energies are from the Fermi level, and states are counted down to −12 eV. A shell may have gaps between its marks, so its centre is a mean and needn't be a level. Weight in a distant band can pull a mark far out, and the centre too.", "Densities of states are of both spins, and are converged to about 5%, except beside narrow peaks and in dips. Those at the Fermi level are averaged over about 0.1 eV, so beside a steep edge they take in its tail.", "The rest of the states lies in shells that aren't named, such as most elements' outer s, or in no orbital, as between the atoms. Most metals' empty p shells aren't projected on, so their neighbours' counts and shares take in part of that weight.", "The remaining notes are on the crystal's structure and ground state.", "r²SCAN puts the magnetic metals Cr, Fe and Co too low in energy beside many of their compounds, so one that has been made can seem unstable, most of all where that element is among its competing phases.", "r²SCAN can give a metal moments that are too large, or that the real one lacks, and can choose the wrong order."], "caution": "The crystal's structure or ground state is in some doubt; see the notes after the results.", "values": {"filled_shells": {"Fe 3d": {"electrons_per_atom": 6.6, "centre_eV": -3.65, "lower_mark_eV": -5.4, "upper_mark_eV": -1.4}, "Ni 3d": {"electrons_per_atom": 8.8, "centre_eV": -2.2, "lower_mark_eV": -4.2, "upper_mark_eV": -0.6}, "Pd 4d": {"electrons_per_atom": 9.4, "centre_eV": -3.19, "lower_mark_eV": -5.1, "upper_mark_eV": -1.0}}, "states_at_the_fermi_level_per_eV_per_atom": 0.96, "mean_states_per_eV_per_atom_in_ranges_from_the_fermi_level": {"−1.5 to 0 eV": 1.76, "−0.3 to 0 eV": 1.12, "0 to 0.3 eV": 1.0, "0 to 1.5 eV": 0.74}, "shares_at_the_fermi_level_percent": {"Ni 3d": 74, "Pd 4d": 11, "Fe 3d": 3, "the rest": 11}, "states_at_the_fermi_level_per_eV_per_atom_of_its_element": {"Fe 3d": 0.33, "Ni 3d": 1.02, "Pd 4d": 0.54}}, "structure": {"cell": {"a": 6.516, "b": 2.645, "c": 6.783, "beta": 92.82}, "sites": [["Fe", "1a", 0, 0, 0], ["Ni", "1h", 0.5, 0.5, 0.5], ["Ni", "2m", 0.4406, 0, 0.2111], ["Ni", "2n", 0.147, 0.5, 0.2818], ["Ni", "2n", 0.3008, 0.5, 0.944], ["Pd", "2m", 0.1811, 0, 0.6234]], "relaxed_in": "r²SCAN", "starting_structure": "a calculated one from the Alexandria database"}, "ground_state": {"method": "r²SCAN", "program": "our DFT code", "energy_above_hull_meV_per_atom": 100, "magnetic_order": "ferromagnetic"}, "notes_on_the_results": {"notes": ["Within 1.5 eV of the Fermi level the density of states, per eV and atom and averaged over about 0.1 eV, is highest (2.64) at −1.25 eV. Within 1.5 eV of the Fermi level it is lowest (0.47) at the upper end of that range.", "The remaining notes are on the crystal's structure and ground state.", "Started from a learned potential's guess instead, DFT relaxes the crystal into another form, with space group P2/m and 11.66 Å³ per atom, which is 25 meV per atom lower, and which the energy above the hull doesn't count."]}, "run_times": {"this_property": ["Our DFT code, r²SCAN single point with density of states (10 atoms, 468 k-points, 2,500-point k-mesh for the density of states, spin-polarised): 3.3 min on 16 vCPUs (Intel Xeon)."]}}